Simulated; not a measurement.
{"formula": "AgFeCl5", "space_group": "C2/c", "property": "relaxed structure and formation energy", "method": {"name": "r²SCAN+U+rVV10 (U = 2.5 eV on Fe)", "program": "dft", "known_error": "On oxides and halides with a U in our tests, it missed measured formation enthalpies by 0.03 eV per atom and volumes by 2% on average. Its competing phases and elements may have used any of our builds. Put on one zero, their energies agreed within 0.13 meV per atom in nine of ten, but about one magnetic run in fifty ended in another state."}, "notes": ["A learned potential took the relaxation's first steps, and DFT finished it. No distortion of lower symmetry was looked for, except any that an order of spins or orbitals brings, so the crystal may be unstable against one.", "The hull is built from a list of measured and predicted phases of these elements, in the same method. Most of those were relaxed by a learned potential and then loosely by DFT, which in a few left the potential's cell as it was.", "The energies of the metals with a U, and of O₂, F₂ and Cl₂, each have a shift that is fitted to measured formation enthalpies.", "A label such as Cl1 counts that element's sites, in the structure's order.", "The formation energy is relative to fcc Ag, Fe's fitted energy and Cl₂'s fitted energy.", "Our list of phases has no other structure of this formula, so none was compared.", "Its gap is called direct or indirect in the zone of the magnetic cell, which is twice as large as the crystal's primitive cell and folds its bands.", "In our tests on five chlorides and bromides, the gap in r²SCAN with a U was up to 1.5 eV too narrow.", "r²SCAN+U+rVV10 can choose the wrong magnetic order, or give one to a crystal that really has none."], "caution": "Some of these results are doubtful; see the notes after them.", "values": {"formation_energy_eV_per_atom": -0.746, "energy_above_hull_meV_per_atom": 66, "band_gap_eV": 0.14, "gap_is_direct": true, "least_direct_gap_eV": 0.14, "density_g_per_cm3": 3.08, "volume_Å3_per_atom": 26.26, "magnetic_order": "antiferromagnetic", "kind_of_order_is_decided_in_this_method": true, "net_moment_μB_per_formula_unit": 0.0, "dimensions_of_bonding": 3, "is_polar": false, "nearest_neighbours_Å": {"Fe–Cl": 2.18, "Ag–Cl": 2.44}, "neighbours": {"Ag": "6 Cl (2 at 2.44, 2 at 2.47 and 2 at 2.91 Å) [AgCl₆ octahedron, uneven bonds, angles 79 to 101°]", "Fe": "4 Cl (2 at 2.18 and 2 at 2.25 Å) [FeCl₄ tetrahedron, angles 97 to 115°]", "Cl1": "2 Ag at 2.44 Å (150° apart)", "Cl2": "1 Fe at 2.18 Å and 1 Ag at 2.91 Å (Fe–Cl–Ag 132°)", "Cl3": "1 Fe at 2.25 Å and 1 Ag at 2.47 Å (Fe–Cl–Ag 122°)"}, "lowest_mixture_of_other_formulas": [{"formula": "FeCl3", "space_group": "R-3", "share_of_atoms": 0.571, "formation_energy_eV_per_atom": -1.054, "structure_is_from": "the Materials Project"}, {"formula": "Ag3Cl5", "space_group": "C2/m", "share_of_atoms": 0.381, "formation_energy_eV_per_atom": -0.551, "structure_is_by_analogy": true}, {"formula": "Cl2", "share_of_atoms": 0.048}], "energy_above_that_mixture_meV_per_atom": 66}, "structure": {"cell": {"a": 9.305, "b": 9.638, "c": 9.409, "beta": 119.38}, "sites": [["Ag", "4a", 0, 0, 0], ["Fe", "4e", 0, 0.4175, 0.25], ["Cl", "4e", 0, 0.9345, 0.25], ["Cl", "8f", 0.0317, 0.2956, 0.458], ["Cl", "8f", 0.2082, 0.4284, 0.8437]], "relaxed_in": "r²SCAN+U+rVV10 (U = 2.5 eV on Fe)", "before_relaxation": {"source": "a calculated one from the Alexandria database", "space_group": "C2/c", "cell": {"a": 9.526, "b": 10.85, "c": 9.124, "beta": 118.29}, "sites": [["Ag", "4a", 0, 0, 0], ["Fe", "4e", 0, 0.3888, 0.25], ["Cl", "4e", 0, 0.9149, 0.25], ["Cl", "8f", 0.0107, 0.2766, 0.452], ["Cl", "8f", 0.1991, 0.476, 0.8427]]}}, "notes_on_the_results": {"notes": ["The crystal's relaxation moved far from the starting structure.", "Through its 6 Cl, Ag shares corners with 2 Ag (Ag–Cl–Ag 150°) and 4 Fe. Through its 4 Cl, Fe shares corners with 4 Ag.", "Occupations of the d shells' natural orbitals, out of 1 for each spin, with U = 2.5 eV on Fe: Fe, majority 1.00 × 3, 0.99 × 2 and minority 0.26, 0.24, 0.23, 0.14, 0.12.", "The electrons with a U may settle in several states, and this is the lowest that a search found in this cell."]}, "run_times": {"relaxation_and_ground_state": ["The learned potential PET-OMat, first guess at the structure, which DFT may not use (14 atoms): 12 s on 4 vCPUs (AMD EPYC).", "r²SCAN+U+rVV10 single point, 5 runs (spin-polarised): from 11 s (14 atoms, 30 k-points) to 57 s (28 atoms, 36 k-points, light settings) on 4 vCPUs, summing to 3.0 min.", "r²SCAN+U+rVV10 single point, 4 runs (spin-polarised): from 22 s (14 atoms, 288 k-points) to 32 s (14 atoms, 243 k-points) on 16 vCPUs (AMD EPYC), summing to 1.7 min.", "r²SCAN+U+rVV10 search for the lowest filling of the orbitals, 2 runs (spin-polarised, light settings): 7 s (14 atoms, 9 k-points) and 21 s (28 atoms, 6 k-points) on 16 vCPUs.", "r²SCAN+U+rVV10 relaxation (14 atoms, 100 k-points, spin-polarised, 10 steps): 44 s on 16 vCPUs (AMD EPYC).", "r²SCAN+U+rVV10 relaxation (14 atoms, 128 k-points, spin-polarised, 6 steps): 6 s on one H100 GPU.", "r²SCAN+U+rVV10 single point, 17 runs: from 7 s (14 atoms, 72 k-points, light settings) to 48 s (28 atoms, 144 k-points, spin-polarised) on 16 vCPUs, summing to 5.6 min.", "r²SCAN+U+rVV10 single point with band energies, 6 runs (28 atoms, 144 k-points, spin-polarised): from 81 s (bands at 15 k-points) to 4.3 min (bands at 116 k-points) on 16 vCPUs (Intel Xeon), summing to 15 min.", "Together these used 6.4 vCPU-hours and 6 s of an H100."]}}